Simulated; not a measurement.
{"step": "Rh(CH2CHCH2)(CO)2* → Rh(CO)2* + CH2CHCH2*", "covered_by": "NH*, 6 in the cell, or 6.0 a nm²", "face": "Rh(111)", "about": "Part of a network of reactions for the thermal atomic layer deposition of Rh on itself. The slab was cut from the crystal at rev-vdW-DF2's lattice (a = 3.811 Å), and is 6.6 Å thick, with its lowest 50% of atoms held. In rev-vdW-DF2's tests of this slab with Cl, CO and an adatom, a finer k-mesh than the energies' moved an energy of adsorption by up to 0.01 eV (0.6%), a wider cell (where the site was the same) by 0.04 eV (2.1%), and more held layers by 0.06 eV (3.0%), where the percentages are of those energies' mean size. The clean slab has no moment in rev-vdW-DF2, but r²SCAN+rVV10 has a magnetic state that is 3 meV an atom lower, which isn't used.", "method": "Plane-wave PAW DFT in our DFT code. rev-vdW-DF2 made the structures and vibrations, from starts that learned potentials proposed, and r²SCAN+rVV10, optB88-vdW and RPBE are single points on those structures. optB88-vdW is close kin to rev-vdW-DF2, so their agreement shows little. RPBE has no dispersion, so it binds large fragments too weakly, to the slab and to each other. A star marks what is adsorbed. Energies are electronic, with no zero-point energy unless they say so. PET-MAD ran with D3 dispersion. The slab is Rh64, with its lowest 32 atoms held, in a cell of 1.01 nm² by 25 Å, with a dipole correction. Its k-mesh is 2×2 shifted for structures and 3×3 shifted for energies, which are extrapolated from a Gaussian smearing of 0.2 eV. Each energy had a search for lower electronic states. rev-vdW-DF2's also tested for a magnet, and the other methods have spin only where it found one. In a bond or a structure the slab's atoms are marked (s) and the layer's (l), and z is from the slab's highest atom under the layer alone. Atoms count as bonded within 1.22 times the sum of their covalent radii plus 0.1 Å, and hollows of different stacking aren't told apart. Wavenumbers are with the slab held still, so by the reduced mass the stretch of a bond to one of its atoms is too low, by up to about half where that atom is much the lighter. The layer is held still too, so the stretch of a heavy atom's bond to one of its light atoms can be several times too low. The layer's copies are spectators, and whatever the equation names is added to them. Every structure has that same count, which stay whole on the slab but are arranged anew, and its energy is taken against the layer alone, as its own search arranged it, which needn't be the lowest way. What is added can squeeze the spectators into the rest of a small cell, which can cost more than on a wide face at this coverage. Only a metal atom that is added, bare or in a complex, may bond to spectators, and not if one of its ligands is their like. Any other bond to one counts as another species, and so as another step. Whether such a layer would form, or last at a process's temperature, isn't tested here. Each reactant and product is at its lowest found, in a cell of its own with the whole layer. But Rh(CH2CHCH2)(CO)2* was sought by landing the free molecule, so a lower form may lie behind a barrier. A path may pass through such a form, and the values still count from the given one.", "the_layer_alone_in_rev-vdW-DF2": {"copies_by_their_bonds": {"N to 3 Rh": 6}}, "search": "The learned potential PET-MAD began 32 scans, tried tops in 80 further arrangements of the spectators, and refined the lowest. DFT tried 3 of its lowest paths, and a lower one may exist. Moves between sites, of the spectators too, are taken to be faster than the step.", "known_errors": ["Against 15 barriers of small molecules on Ru, Rh, Ir and NiAl, derived from measurements (three are those of functionals that match molecular beams, one of them RPBE), the mean absolute error was 0.41 eV (46% of the mean size) in rev-vdW-DF2, 0.50 (55%) in r²SCAN+rVV10, 0.35 (39%) in optB88-vdW and 0.16 (18%) in RPBE. On average rev-vdW-DF2 put the 7 from the gas 0.56 eV (77%) too low, the 5 splittings on the surface 0.29 eV (31%) too low and the 3 recombinations 0.28 eV (22%) too high. In rev-vdW-DF2, 29 differences between them of over 0.2 eV (0.87 on average) were 58% off, and 86% had the right sign. So rev-vdW-DF2 missed our pass mark (0.2 eV and 25%, with differences under 50% off and 85% right in sign). RPBE met it. Trends between faces are barely tested. No measured case had a halogen, a precursor or a large ligand, or was on Mo or a silicide.", "In all 26 whole reactions that were checked against tabulated enthalpies (of metal halides, carbonyls and RuO₄), all four methods put the way from the gaseous precursor to the film too far uphill, by a mean 1.6 to 1.9 eV a molecule (47% to 57% of the mean size). Their spread doesn't show this error, and how it's shared among the steps is unknown.", "That check is of clean faces. Among spectators only two values were checked, water's binding among O on Ru and CO's barrier to burning among O on Rh (with 0.44 of a layer, against the measured 0.5), and the mean absolute error was 0.18 eV (20% of the mean size) in rev-vdW-DF2, 0.33 (37%) in r²SCAN+rVV10, 0.18 (21%) in optB88-vdW and 0.27 (30%) in RPBE. These are too few for a pass.", "A lower arrangement may exist. A fragment that is no step's reactant has seldom had such a start.", "Of 161 random states and tops on covered faces, a search twice as long from another seed found one lower by over 0.1 eV for 29 (18%), by 1.12 eV at most, and only a higher one for 25. It found one for 1 of the 2 that had none.", "In 14 random cases with no spin in the narrower cells, VASP's r²SCAN+rVV10 gave the saddles' heights over their two ends within 0.008 eV of this program's on average (1.0% of their mean size), and 0.04 eV at worst."], "outcome": "The top is a saddle that was converged on DFT's forces, with a negative curvature along its mode. DFT relaxations from its two sides gave the structures before and after it. Those could stop at 0.05 eV/Å, so either may be a shelf and no true minimum. It's the highest point of a path of several stages, not all of which DFT followed. The reactants are still whole on both sides of this saddle, so it only changes how they're bound. A further search went on from there towards the products, and its top lies 0.08 eV lower in rev-vdW-DF2.", "top_above_the_reactants_eV": {"covered": {"rev-vdW-DF2": 1.32, "r²SCAN+rVV10": 1.23, "optB88-vdW": 1.33, "RPBE": 1.73, "range": "0.50 eV, 36% of their mean size (0.10 eV without RPBE)"}, "clean": {"rev-vdW-DF2": 0.53, "r²SCAN+rVV10": 0.5, "optB88-vdW": 0.61, "RPBE": 0.93}}, "top_above_the_free_molecule_eV": {"covered": {"rev-vdW-DF2": -1.06, "r²SCAN+rVV10": -1.62, "optB88-vdW": -1.06, "RPBE": 1.28, "range": "2.90 eV, 231% of their mean size (0.56 eV without RPBE)", "signs": "differ, but only by RPBE's"}, "clean": {"rev-vdW-DF2": -2.73, "r²SCAN+rVV10": -3.28, "optB88-vdW": -2.64, "RPBE": -0.7}}, "rise_of_the_top_from_the_clean_face_eV": {"rev-vdW-DF2": 1.68, "r²SCAN+rVV10": 1.66, "optB88-vdW": 1.58, "RPBE": 1.98, "range": "0.40 eV, 23% of their mean size (0.10 eV without RPBE)", "signs": "agree"}, "entrance": "PET-MAD pressed the molecule through the layer onto the slab and lifted it off in several ways, and DFT relaxed only the highest point of the lowest one or two, with the height of its centre held and springs that keep its bonds from stretching far, which can raise it. A point whose layer then moved by over 0.8 Å is passed over, so the easiest way in may be lower. It lay 4.3 Å from the slab, and at -0.33 eV against the free molecule in rev-vdW-DF2. So no clear barrier over the gas was seen, but the potential may hide one further in.", "rates": {"about": "By transition-state theory, at kT/h over the highest in free energy of the top and the two sides, with no tunnelling, diffusion or count of equivalent paths. Where two fragments meet, a constant is per site, and is to be multiplied by both coverages. The adsorbate's atoms vibrate harmonically on a rigid slab, with imaginary modes and those under 50 cm⁻¹ raised to that, which understates the entropy of what is loosely bound. They leave out the layer's own vibrations and the entropy of its arrangements. The products apart have no energy here, so no rise to them is counted.", "°C": [200, 300, 400], "forward": {"rev-vdW-DF2_zero_point_change_to_the_top_eV": -0.05, "rev-vdW-DF2_prefactor_over_the_top_at_300_°C_per_s": "1.2e+12", "log10_rate_constant_per_s": {"rev-vdW-DF2": [-1.5, 0.9, 2.5], "r²SCAN+rVV10": [-0.6, 1.7, 3.2], "optB88-vdW": [-1.6, 0.8, 2.5], "RPBE": [-5.9, -2.7, -0.5], "range": [5.3, 4.4, 3.7], "range_without_RPBE": [1.0, 0.9, 0.7]}}, "from_the_gas": {"about": "Of an ideal gas that is trapped at every collision, and then either leaves or takes this step, on 15 sites a nm². It assumes a free way to where the path begins, which may be a ready hole in the layer, so the real chance may be orders of magnitude lower.", "collisions_per_site_and_s_at_10_Pa": [5700.0, 5200.0, 4800.0], "log10_chance_per_collision_if_the_way_in_is_free": {"rev-vdW-DF2": [0.0, 0.0, 0.0], "r²SCAN+rVV10": [0.0, 0.0, 0.0], "optB88-vdW": [0.0, 0.0, 0.0], "RPBE": [-20.2, -17.8, -16.0], "range": [20.2, 17.8, 16.0], "range_without_RPBE": [0.0, 0.0, 0.0]}}}, "in_rev-vdW-DF2": {"apart": {"Rh(CH2CHCH2)(CO)2*": "Rh to 3 Rh; C to 1 Rh (×2)"}, "along_the_path": {"before": {"eV_against_the_top_on_the_structures_mesh": -0.41, "parting_Rh1–C2_Å": 2.21, "bonded": "Rh to 3 Rh; C to 1 Rh (×3)"}, "top": {"eV_against_the_top_on_the_structures_mesh": 0.0, "parting_Rh1–C2_Å": 2.2, "bonded": "Rh to 3 Rh; C to 1 Rh (×3)"}, "after": {"eV_against_the_top_on_the_structures_mesh": -0.09, "parting_Rh1–C2_Å": 2.26, "bonded": "Rh to 3 Rh; C to 1 Rh (×3)"}}, "at_the_top": {"bonds_to_the_slab_Å": {"Rh1–Rh(s)": [2.52, 2.74, 2.79], "C7–Rh(s)": [2.38], "C10–Rh(s)": [1.95], "C12–Rh(s)": [1.95]}, "own_bonds_Å": {"Rh1–C2": 2.2, "C2–C5": 1.42, "C5–C7": 1.42, "Rh1–C10": 1.96, "C10–O11": 1.2, "Rh1–C12": 2.02, "C12–O13": 1.19}, "bader_charge_e": -0.55, "bader_charges_e": {"Rh1": 0.3, "C2": -0.15, "C5": -0.02, "C7": -0.16, "C10": 0.81, "O11": -1.14, "C12": 0.79, "O13": -1.12}, "work_function_eV": {"the_layer_alone": 3.56, "with_it": 4.08}, "wavenumbers_cm-1": "82i 58 73 97 119 127 143 168 180 240 258 270 328 388 398 418 451 474 487 564 598 657 795 897 916 976 984 1202 1210 1324 1398 1457 1698 1746 2826 2943 3039 3073 3096", "to_the_nearest_spectators_Å": ["H6–H(l) 1.89", "O11–H(l) 2.17", "O13–H(l) 2.24"], "structure_Å": "Rh1 0.00 0.00 2.04; C2 0.18 1.84 3.23; H3 -0.86 2.06 3.50; H4 0.76 1.35 4.03; C5 0.88 2.89 2.57; H6 1.97 2.85 2.58; C7 0.33 4.06 1.99; H8 1.01 4.95 2.04; H9 -0.71 4.30 2.22; C10 -1.93 0.31 1.91; O11 -2.67 0.34 2.85; C12 -0.25 -2.00 2.03; O13 -0.29 -2.70 3.00; Rh(s) -0.38 -1.96 0.09; Rh(s) -1.76 0.39 -0.03; Rh(s) 0.92 0.36 -0.28; Rh(s) 0.95 4.93 -0.13; H(l) 3.42 1.72 2.16; H(l) -4.23 1.68 2.15; H(l) -0.51 -4.76 2.16"}}, "run_times": ["a search for a fragment's layers with the learned potential PET-MAD (104 atoms): 1,187 s on 16 vCPUs (AMD EPYC).", "anneals by molecular dynamics, and relaxations with a learned potential, and not DFT (76 atoms): 93 s on one shared H100.", "relaxations with a learned potential, and not DFT (76 atoms): 1 s on one shared H100.", "rev-vdW-DF2 relaxation of a slab in our DFT code, 5 runs (76 atoms): 37 to 76 s each on 16 vCPUs (AMD EPYC, Intel Xeon).", "rev-vdW-DF2 single point on a slab in our DFT code, with a search for lower electronic states, 4 runs (76 to 89 atoms): 21 to 455 s each on 16 vCPUs (AMD EPYC, Intel Xeon).", "a search for a fragment's poses with the learned potential PET-MAD (77 atoms): 1,433 s on 16 vCPUs (AMD EPYC).", "a search for a step's saddles with the learned potential PET-MAD, 3 runs (77 to 89 atoms): 2,274 to 3,201 s each on 16 vCPUs (AMD EPYC).", "a search for a fragment's poses among spectators with the learned potential PET-MAD (89 atoms): 1,675 s on 16 vCPUs (Intel Xeon).", "rev-vdW-DF2 search for a saddle and its ends in our DFT code, with the learned potential PET-MAD choosing the steps, 2 runs (89 atoms): 1,271 to 4,082 s each on 16 vCPUs (AMD EPYC, Intel Xeon).", "r²SCAN+rVV10 single point on a slab in our DFT code, with a search for lower electronic states, 2 runs (76 to 89 atoms): 167 to 236 s each on 16 vCPUs (AMD EPYC, Intel Xeon).", "optB88-vdW single point on a slab in our DFT code, with a search for lower electronic states, 2 runs (76 to 89 atoms): 52 to 63 s each on 16 vCPUs (AMD EPYC).", "RPBE single point on a slab in our DFT code, with a search for lower electronic states, 2 runs (76 to 89 atoms): 66 to 175 s each on 16 vCPUs (Intel Xeon).", "rev-vdW-DF2 force constants of an adsorbate by finite differences in our DFT code, 3 runs (89 atoms): 383 to 822 s each on 16 vCPUs (AMD EPYC, Intel Xeon)."]}